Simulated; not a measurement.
{"material": "amorphous SiO₂/largely crystalline HfO₂ with an oxide layer of 50% W and 50% Zr, at 10.9×10¹⁴ cations/cm²", "family": "thinner and thicker dipole layers between amorphous silica and largely crystalline hafnia", "design": {"dopant": "Zr", "codopant": "W", "share": 50, "cations": 12}, "added_cations_1e14_per_cm2": {"W": 5.44, "Zr": 5.44}, "method": "Learned potentials made this structure. NEP89 quenched the two films, and PET-MAD relaxed them, and then, with every mass set to 25 u, melted the middle of the stack at 5000 K, held it at 3200 K for 4.5 ps, cooled it to 1400 K in 9 ps and then to 100 K, and relaxed it. r²SCAN at 500 eV (PAW, Γ point, dipole correction) then relaxed it for up to 12 steps, towards 0.12 eV/Å. Atoms tagged 0 stayed where the potentials put them, and those tagged 2 moved as one body. The undoped stacks' and crystalline oxides' values were calculated beforehand in the DFT code, with the same PAW files. A threshold shift is the vacuum step of a blank, which is the same stack with a layer of HfO₂, less this stack's. The blank's layer has as many cations as this one. What HSE06 adds to the blank is taken from a blank with eight. No cell was tested for whether bonds still join the silica to the hafnia.", "check_against_measurements": "At this dose the method failed its check. With La, Al and Y, mean shifts from the blank were 0.37 V off, where predicting no shift gives 0.29, though the three came out in the measured order. From the stack with no layer, which wasn't the check's zero, they were 0.20 V off. The measured values were interpolated or scaled from other doses, and the other elements and quantities are unchecked at this one. No measured shift was compared for W. No measured shift was compared for Zr.", "limits": "There is no silicon channel, gate metal or fixed charge, and the layer was put at the interface by hand. The potentials have no explicit long-range electrostatics. PET-MAD's energies favour large dipoles more than r²SCAN's do, so it probably exaggerates differences between layers. The slab's free faces can set its gap. The melt's height is fixed by an assumed volume for each oxide, which the added thickness mostly repeats.", "note": "This is one small glass. Its step scatters from glass to glass by 0.6 to 1.2 V, depending on the layer, so only the mean of many is a prediction. A state's shares are as the DFT code divides it among the atoms, and another division would give other shares.", "zero_of_the_shifts": "The blank only adds HfO₂ to HfO₂, which should shift nothing, yet its vacuum step lies 0.41 ± 0.05 V from that of the stack with no layer, for an unknown cause. So the zero of these shifts is unsure by about that much, and those from the blank were mostly more negative than the measured ones. This layer's mean shift is negative from the blank and positive from the stack with no layer, so the calculation doesn't show which way it moves a threshold.", "threshold_shift_of_all_cells_V": {"mean": -0.16, "standard_error": 0.068, "cells": 128, "mean_from_the_stack_with_no_layer": 0.25}, "r2SCAN": {"vacuum_step_hafnia_less_silica_eV": -0.151, "slab_gap_eV": 2.004, "highest_filled_state_shares": {"O": 0.96, "Si": 0.0, "Hf": 0.04, "W": 0.0, "Zr": 0.0}, "lowest_empty_state_shares": {"O": 0.39, "Si": 0.01, "Hf": 0.01, "W": 0.57, "Zr": 0.03}, "threshold_shift_V": -1.695, "largest_force_left_eV_per_angstrom": 0.115, "dopants": {"W": {"effective_coordination_number": 4.58, "oxygen_bond_angstrom": 1.84, "share_of_its_oxygens_on_Si": 0.08, "share_of_its_oxygens_on_Hf": 0.42}, "Zr": {"effective_coordination_number": 5.06, "oxygen_bond_angstrom": 2.075, "share_of_its_oxygens_on_Si": 0.15, "share_of_its_oxygens_on_Hf": 0.56}}, "Si_O_Si_bridges": 45, "oxygens_on_one_Si": 6, "O_O_bonds": 0}, "structure_from_the_learned_potentials": {"cell_angstrom": [10.5, 10.5, 32.0], "elements": "O O Si O O O O Si Si O O Si O O O Si O O Si Si Si O O Si O O O Si O O Si Si O O O O O Si Si O O O Si Si O O Si O O Si O O O O O O O O O Si O Si Si O O O O Si Si O O Si O Hf O Hf O Hf Hf O O Hf Hf O O O O Hf O O O O O O O Hf O Hf O Hf O Hf O O Hf O O Hf O O O Hf O Hf O O O O O Hf O O O Hf O O O O Hf Hf O Hf Hf Hf O O O Hf O O O O O Hf O W O O O O O W O O O Zr W Zr O O O O O Zr O O O O O O O O O O Zr O W O Zr W Zr O W O O O", "tags": "011101000101001110010010000011001100010010101110111010100001101011110111112211121121222211222112111112122111222222221111121112121221121222211222111111111111111111111111111111111111111111", "positions_angstrom": [[2.293, 9.936, 7.316], [7.817, 0.654, 10.178], [5.483, 7.835, 12.235], [2.822, 5.685, 10.638], [10.026, 10.475, 7.521], [9.87, 8.234, 11.524], [7.614, 9.796, 6.213], [3.198, 8.731, 6.722], [0.568, 2.601, 8.789], [3.521, 0.891, 12.414], [9.346, 1.275, 5.425], [5.03, 0.36, 12.185], [1.461, 1.271, 8.797], [9.196, 4.045, 5.556], [7.221, 4.402, 13.319], [6.629, 6.588, 9.823], [6.68, 7.249, 13.14], [6.15, 9.936, 8.368], [1.002, 10.329, 8.216], [7.672, 4.613, 11.765], [3.392, 6.002, 7.598], [3.493, 7.612, 7.875], [8.989, 5.598, 11.755], [0.441, 7.893, 5.922], [5.853, 1.203, 6.407], [0.282, 7.858, 7.563], [1.754, 5.787, 7.665], [6.083, 5.442, 6.864], [8.153, 7.157, 9.821], [5.228, 0.258, 10.603], [0.398, 6.431, 8.374], [9.341, 2.633, 6.345], [6.55, 5.294, 10.81], [3.407, 3.104, 10.851], [2.081, 8.043, 5.65], [0.166, 2.857, 7.247], [4.703, 9.292, 6.24], [2.915, 4.285, 9.847], [6.062, 10.117, 6.752], [10.09, 9.16, 5.34], [2.119, 5.555, 13.115], [6.029, 2.026, 8.867], [2.718, 6.578, 11.953], [9.2, 10.286, 6.116], [0.894, 9.418, 9.608], [1.44, 3.817, 9.376], [0.365, 1.064, 12.808], [9.614, 5.577, 7.778], [9.459, 1.385, 12.099], [3.008, 2.418, 12.286], [9.769, 2.392, 9.685], [6.267, 6.156, 8.307], [4.16, 6.949, 12.578], [4.55, 5.86, 6.397], [1.41, 2.308, 12.578], [10.116, 6.56, 5.41], [7.469, 5.895, 6.09], [5.995, 3.833, 6.868], [8.076, 2.392, 7.325], [6.337, 0.571, 9.514], [5.222, 9.357, 12.74], [9.087, 5.544, 6.201], [8.717, 1.87, 10.766], [3.85, 4.76, 8.568], [0.968, 10.236, 12.14], [1.952, 7.936, 11.626], [5.731, 7.71, 10.612], [0.794, 8.978, 11.165], [6.465, 2.39, 7.35], [7.84, 3.151, 11.151], [0.226, 6.464, 9.95], [9.39, 6.864, 10.815], [6.504, 4.48, 22.778], [8.172, 10.319, 22.257], [4.676, 0.564, 24.65], [8.168, 1.826, 26.229], [1.113, 5.243, 20.289], [1.199, 5.023, 22.392], [3.041, 4.518, 19.201], [6.414, 2.977, 26.658], [3.555, 6.068, 20.447], [4.479, 0.312, 16.641], [9.914, 4.411, 25.127], [8.205, 0.227, 20.327], [4.675, 5.813, 24.645], [9.921, 0.535, 26.603], [1.164, 0.569, 24.646], [4.67, 7.073, 26.226], [1.465, 3.047, 21.901], [3.314, 9.248, 16.02], [9.923, 8.226, 26.656], [8.171, 8.542, 24.843], [4.673, 8.54, 24.838], [3.05, 4.7, 23.044], [0.912, 0.846, 18.543], [4.669, 1.826, 26.229], [2.244, 8.846, 18.441], [4.701, 9.149, 21.991], [2.89, 8.824, 20.785], [1.968, 7.236, 19.92], [6.314, 9.952, 22.89], [1.165, 1.826, 26.228], [6.89, 2.508, 20.863], [1.165, 3.293, 24.836], [1.167, 7.076, 26.223], [2.994, 9.489, 23.092], [1.265, 0.327, 21.334], [8.234, 3.733, 21.958], [6.424, 0.535, 26.601], [4.668, 3.287, 24.834], [2.917, 5.784, 26.588], [9.921, 9.663, 25.13], [8.164, 5.819, 24.646], [2.916, 4.406, 25.124], [8.165, 3.292, 24.838], [1.159, 5.817, 24.643], [4.261, 0.501, 18.568], [2.318, 6.307, 18.095], [4.194, 0.571, 21.084], [8.155, 1.862, 19.281], [1.544, 6.996, 22.125], [2.918, 8.224, 26.654], [8.628, 1.055, 17.466], [4.737, 5.389, 22.228], [2.874, 2.434, 19.17], [6.418, 5.784, 26.602], [8.764, 5.494, 20.674], [6.418, 8.225, 26.66], [9.946, 4.673, 19.131], [6.424, 9.659, 25.132], [8.176, 0.568, 24.647], [1.238, 8.929, 22.321], [8.881, 7.509, 20.179], [6.416, 4.41, 25.129], [6.06, 9.643, 17.167], [9.916, 2.977, 26.656], [2.918, 0.534, 26.596], [8.169, 7.073, 26.23], [2.917, 2.975, 26.654], [0.214, 8.261, 20.422], [10.052, 9.833, 23.02], [1.17, 8.543, 24.832], [9.914, 5.785, 26.598], [2.921, 9.659, 25.129], [8.174, 8.394, 21.69], [2.504, 7.821, 16.849], [3.817, 3.304, 13.411], [1.145, 3.916, 18.111], [4.45, 3.856, 20.682], [5.116, 7.282, 22.224], [9.029, 6.37, 15.138], [9.153, 0.855, 15.727], [0.006, 0.793, 14.361], [0.039, 2.182, 16.393], [5.272, 1.807, 15.678], [0.561, 1.619, 22.721], [6.443, 4.317, 17.782], [9.134, 7.616, 16.664], [9.083, 1.858, 22.515], [6.826, 4.34, 16.042], [5.987, 1.475, 12.858], [0.799, 7.945, 16.356], [4.585, 4.351, 17.869], [5.918, 2.889, 14.224], [8.281, 3.892, 18.209], [6.57, 5.922, 18.571], [2.977, 6.575, 15.459], [8.965, 9.561, 15.777], [9.49, 2.998, 20.242], [2.711, 1.426, 16.483], [6.267, 2.474, 18.419], [9.884, 4.419, 22.999], [8.028, 8.261, 18.486], [5.007, 5.004, 14.68], [2.58, 0.089, 19.723], [9.806, 6.482, 18.274], [3.194, 4.998, 14.564], [7.887, 1.701, 14.877], [7.138, 6.127, 14.71], [1.459, 2.17, 17.489], [4.981, 2.075, 20.061], [5.624, 8.602, 19.747], [6.083, 8.097, 18.106], [7.018, 7.287, 16.359], [4.519, 7.464, 17.505], [2.394, 3.953, 15.666]]}, "structure_after_r2SCAN": {"cell_angstrom": [10.5, 10.5, 32.0], "elements": "O O Si O O O O Si Si O O Si O O O Si O O Si Si Si O O Si O O O Si O O Si Si O O O O O Si Si O O O Si Si O O Si O O Si O O O O O O O O O Si O Si Si O O O O Si Si O O Si O Hf O Hf O Hf Hf O O Hf Hf O O O O Hf O O O O O O O Hf O Hf O Hf O Hf O O Hf O O Hf O O O Hf O Hf O O O O O Hf O O O Hf O O O O Hf Hf O Hf Hf Hf O O O Hf O O O O O Hf O W O O O O O W O O O Zr W Zr O O O O O Zr O O O O O O O O O O Zr O W O Zr W Zr O W O O O", "tags": "011101000101001110010010000011001100010010101110111010100001101011110111112211121121222211222112111112122111222222221111121112121221121222211222111111111111111111111111111111111111111111", "positions_angstrom": [[2.293, 9.936, 7.316], [7.792, 0.684, 10.208], [5.481, 7.9, 12.208], [2.795, 5.745, 10.595], [10.026, 10.475, 7.521], [9.869, 8.27, 11.517], [7.614, 9.796, 6.213], [3.198, 8.731, 6.722], [0.568, 2.601, 8.789], [3.492, 0.958, 12.417], [9.346, 1.275, 5.425], [4.999, 0.422, 12.183], [1.461, 1.271, 8.797], [9.196, 4.045, 5.556], [7.217, 4.479, 13.312], [6.621, 6.636, 9.814], [6.69, 7.333, 13.102], [6.15, 9.936, 8.368], [1.002, 10.329, 8.216], [7.656, 4.67, 11.757], [3.392, 6.002, 7.598], [3.493, 7.612, 7.875], [8.974, 5.647, 11.737], [0.441, 7.893, 5.922], [5.853, 1.203, 6.407], [0.282, 7.858, 7.563], [1.754, 5.787, 7.665], [6.083, 5.442, 6.864], [8.148, 7.201, 9.8], [5.191, 0.296, 10.596], [0.398, 6.431, 8.374], [9.341, 2.633, 6.345], [6.527, 5.358, 10.816], [3.407, 3.166, 10.868], [2.081, 8.043, 5.65], [0.166, 2.857, 7.247], [4.703, 9.292, 6.24], [2.901, 4.317, 9.848], [6.062, 10.117, 6.752], [10.09, 9.16, 5.34], [2.09, 5.662, 13.086], [6.029, 2.026, 8.867], [2.71, 6.644, 11.913], [9.2, 10.286, 6.116], [0.88, 9.435, 9.603], [1.433, 3.825, 9.374], [0.339, 1.151, 12.816], [9.614, 5.577, 7.778], [9.428, 1.471, 12.116], [2.99, 2.491, 12.305], [9.761, 2.388, 9.676], [6.267, 6.156, 8.307], [4.166, 6.988, 12.523], [4.55, 5.86, 6.397], [1.387, 2.387, 12.554], [10.116, 6.56, 5.41], [7.469, 5.895, 6.09], [5.995, 3.833, 6.868], [8.076, 2.392, 7.325], [6.322, 0.576, 9.522], [5.183, 9.412, 12.723], [9.087, 5.544, 6.201], [8.693, 1.917, 10.769], [3.85, 4.76, 8.568], [0.915, 10.312, 12.132], [1.963, 8.018, 11.604], [5.73, 7.778, 10.58], [0.779, 9.04, 11.171], [6.465, 2.39, 7.35], [7.824, 3.218, 11.113], [0.215, 6.484, 9.944], [9.381, 6.908, 10.8], [6.502, 4.734, 22.768], [8.17, 10.557, 22.268], [4.673, 0.836, 24.646], [8.165, 2.098, 26.225], [1.11, 5.474, 20.282], [1.19, 5.276, 22.398], [3.019, 4.723, 19.232], [6.411, 3.249, 26.654], [3.547, 6.279, 20.442], [4.484, 0.488, 16.674], [9.911, 4.684, 25.123], [8.183, 0.466, 20.335], [4.672, 6.086, 24.641], [9.918, 0.808, 26.599], [1.161, 0.842, 24.642], [4.667, 7.346, 26.222], [1.447, 3.305, 21.876], [3.326, 9.424, 16.005], [9.92, 8.499, 26.652], [8.168, 8.814, 24.839], [4.67, 8.813, 24.834], [3.036, 4.96, 23.041], [0.9, 1.024, 18.564], [4.666, 2.098, 26.225], [2.261, 9.053, 18.43], [4.675, 9.4, 22.055], [2.905, 9.05, 20.79], [1.969, 7.468, 19.923], [6.319, 10.192, 22.891], [1.162, 2.099, 26.224], [6.886, 2.764, 20.852], [1.162, 3.566, 24.833], [1.164, 7.349, 26.219], [2.976, 9.73, 23.098], [1.301, 0.565, 21.337], [8.236, 3.989, 21.974], [6.421, 0.808, 26.597], [4.665, 3.56, 24.83], [2.914, 6.056, 26.584], [9.918, 9.936, 25.126], [8.161, 6.092, 24.642], [2.913, 4.679, 25.12], [8.162, 3.565, 24.835], [1.156, 6.089, 24.639], [4.312, 0.703, 18.594], [2.298, 6.512, 18.089], [4.199, 0.79, 21.098], [8.15, 2.094, 19.292], [1.545, 7.239, 22.103], [2.915, 8.496, 26.65], [8.592, 1.283, 17.454], [4.727, 5.634, 22.237], [2.859, 2.617, 19.17], [6.416, 6.056, 26.598], [8.777, 5.739, 20.67], [6.415, 8.498, 26.656], [9.942, 4.902, 19.137], [6.42, 9.932, 25.128], [8.173, 0.841, 24.644], [1.23, 9.167, 22.326], [8.874, 7.756, 20.166], [6.414, 4.683, 25.125], [6.041, 9.781, 17.113], [9.912, 3.25, 26.652], [2.915, 0.807, 26.593], [8.166, 7.346, 26.226], [2.914, 3.248, 26.65], [0.211, 8.489, 20.407], [10.055, 10.097, 23.011], [1.167, 8.816, 24.828], [9.911, 6.058, 26.594], [2.918, 9.932, 25.125], [8.192, 8.632, 21.685], [2.506, 8.017, 16.851], [3.781, 3.388, 13.424], [1.13, 4.098, 18.118], [4.419, 4.065, 20.695], [5.101, 7.526, 22.201], [9.064, 6.531, 15.111], [9.142, 1.04, 15.734], [0.018, 0.927, 14.378], [0.039, 2.347, 16.397], [5.292, 1.964, 15.688], [0.561, 1.872, 22.709], [6.418, 4.528, 17.782], [9.129, 7.798, 16.641], [9.082, 2.1, 22.5], [6.817, 4.507, 16.039], [5.943, 1.545, 12.857], [0.802, 8.153, 16.349], [4.561, 4.561, 17.864], [5.874, 3.005, 14.199], [8.247, 4.135, 18.226], [6.541, 6.144, 18.577], [2.962, 6.748, 15.431], [8.938, 9.749, 15.789], [9.494, 3.223, 20.233], [2.719, 1.606, 16.536], [6.251, 2.694, 18.406], [9.874, 4.675, 22.994], [8.027, 8.471, 18.445], [4.988, 5.118, 14.645], [2.594, 0.303, 19.734], [9.807, 6.69, 18.249], [3.177, 5.167, 14.554], [7.886, 1.857, 14.845], [7.186, 6.243, 14.698], [1.45, 2.35, 17.52], [4.991, 2.291, 20.08], [5.63, 8.794, 19.701], [6.075, 8.248, 18.085], [7.023, 7.424, 16.314], [4.492, 7.642, 17.49], [2.37, 4.118, 15.641]]}, "run_times": ["melt and quench of 2 cells with the learned potential PET-MAD, 64 runs (186 atoms): 4,592 to 6,851 s each on 4 vCPUs (AMD EPYC).", "r²SCAN relaxation, 128 runs (186 atoms): 148 to 1,033 s each on 16 vCPUs (AMD EPYC, Intel Xeon).", "HSE06 single point, 4 runs (186 atoms): 611 to 1,264 s each on 16 vCPUs (AMD EPYC, Intel Xeon)."]}